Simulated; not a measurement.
{"formula": "La2Pd3AgAl4", "space_group": "P-4m2", "property": "electric field gradients and quadrupole couplings", "method": {"name": "r²SCAN", "program": "our DFT code", "known_error": "In our tests on 74 crystals, 83 quadrupole couplings of various elements lay typically 10% from the measured ones, and within 25% four times in five, though small ones can be far off."}, "notes": ["The gradients are for atoms at rest. Vzz is the tensor's principal value of largest size. A coupling is the size of eQVzz/h, for the isotope's tabulated quadrupole moment Q (Stone, IAEA, INDC(NDS)-0833, 2021). A site's number counts its element's sites in the structure's order."], "caution": "Some of these results are doubtful; see the notes after them.", "values": {"sites": {"La": {"Vzz_1e21_V_per_m2": 6.2, "asymmetry": 0.08, "isotope": "139La", "quadrupole_coupling_size_MHz": 30.9, "highest_NQR_line_MHz": 6.61}, "Pd1": {"Vzz_1e21_V_per_m2": 3.74, "asymmetry": 0.0, "isotope": "105Pd", "quadrupole_coupling_size_MHz": 59.7, "highest_NQR_line_MHz": 17.9}, "Pd2": {"Vzz_1e21_V_per_m2": -0.78, "asymmetry": 0.53, "isotope": "105Pd", "quadrupole_coupling_size_MHz": 12.5, "highest_NQR_line_MHz": 3.56}, "Ag": {"Vzz_1e21_V_per_m2": 2.45, "asymmetry": 0.0}, "Al1": {"Vzz_1e21_V_per_m2": -0.1, "asymmetry": 0.0, "Vzz_axis": "along c", "isotope": "27Al", "quadrupole_coupling_size_MHz": 0.363, "highest_NQR_line_MHz": 0.109}, "Al2": {"Vzz_1e21_V_per_m2": -0.08, "asymmetry": 0.0, "Vzz_axis": "along c", "isotope": "27Al", "quadrupole_coupling_size_MHz": 0.273, "highest_NQR_line_MHz": 0.082}, "Al3": {"Vzz_1e21_V_per_m2": -0.46, "asymmetry": 0.46, "Vzz_axis": "along c (towards a neighbouring Pd)", "isotope": "27Al", "quadrupole_coupling_size_MHz": 1.63, "highest_NQR_line_MHz": 0.471}}}, "structure": {"cell": {"a": 4.441, "c": 10.204}, "sites": [["La", "2g", 0, 0.5, 0.2504], ["Pd", "1a", 0, 0, 0], ["Pd", "2g", 0, 0.5, 0.6259], ["Ag", "1b", 0.5, 0.5, 0], ["Al", "1c", 0.5, 0.5, 0.5], ["Al", "1d", 0, 0, 0.5], ["Al", "2g", 0, 0.5, 0.8711]], "relaxed_in": "r²SCAN", "starting_structure": "a calculated one from the Alexandria database"}, "ground_state": {"method": "r²SCAN", "program": "our DFT code", "energy_above_hull_meV_per_atom": 40, "magnetic_order": "none"}, "notes_on_the_results": {"notes": ["At Al1, a coarser mesh of k-points changes the gradient by 16%.", "By Löwdin's projections, Al1's p orbital along the axis of Vzz holds 0.76 electrons, and the two across it 0.73 each on average; Al2's p orbital along the axis of Vzz holds 0.75 electrons, and the two across it 0.73 each on average; Al3's p orbital along the axis of Vzz holds 0.78 electrons, and the two across it 0.80 each on average. These counts move charge from anions to cations, so they compare only between sites with like neighbours, and to about 0.03 electron. In our tests an imbalance of under 0.2 electron followed the gradient poorly.", "The gradient at Pd1 and Pd2 is what is left of large parts that cancel. In our repeats of gradients over 0.3 × 10²¹ V/m² that passed our other checks, our DFT code's and VASP's sizes differed by over a quarter at 3 of 36 sites of Pd and 12 of 55 of Pt.", "At La, Pd1, Pd2 and Ag, a coarser mesh of k-points may change the gradient by up to a quarter, or by 0.04 × 10²¹ V/m² where it is small."]}, "run_times": {"this_property": ["Our DFT code, r²SCAN single point with electric field gradients, 2 runs (10 atoms): 15 s (968 k-points) and 29 s (1,960 k-points) on 16 vCPUs (AMD EPYC).", "Our DFT code, r²SCAN single point (10 atoms, 432 k-points): 23 s on 4 vCPUs (AMD EPYC).", "Together these used 13 vCPU-minutes."]}}